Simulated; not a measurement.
{"formula": "TlMn2SnO6", "space_group": "P1", "property": "electric field gradients and quadrupole couplings", "method": {"name": "r²SCAN+U (U = 1.7 eV on Mn)", "program": "dft", "known_error": "In our tests on 74 crystals, none a known magnet or with a U, 83 quadrupole couplings lay typically 10% from the measured ones, but small ones can be far off, and in four salts with nearly degenerate d orbitals Fe's Mössbauer splittings were mostly 1.6 to 3 times too large."}, "notes": ["The gradients are for atoms at rest. Vzz is the tensor's principal value of largest size. A coupling is the size of eQVzz/h, for the isotope's tabulated quadrupole moment Q (Stone, IAEA, INDC(NDS)-0833, 2021). A site's number counts its element's sites in the structure's order.", "Spin–orbit coupling is left out, which can move the gradients at and beside Tl and Sn. In our tests it moved some heavy elements' by next to nothing, and Bi's in Bi₂Se₃ by over half.", "We haven't compared a gradient at Tl with measurement, so the known error doesn't cover it.", "The gradients are those of the magnetic state, whose order, uneven filling of the orbitals or slight distortion can give a site a gradient or an asymmetry that the structure's symmetry forbids. Where it makes a site's atoms differ, the largest is given. An NQR line leaves out the hyperfine field of that order, which would split it.", "The remaining notes are on the crystal's structure and ground state.", "In our tests on oxides, the gap in r²SCAN with a U missed measured ones by 0.5 eV on average, and was about as often too wide as too narrow.", "r²SCAN+U can choose the wrong magnetic order, or give one to a crystal that really has none."], "caution": "Some of these results are doubtful; see the notes after them.", "structure": {"cell": {"a": 5.303, "b": 5.369, "c": 5.68, "alpha": 62.28, "beta": 89.56, "gamma": 61.58}, "sites": [["Tl", "1a", 0, 0, 0], ["Mn", "1a", 0.2147, 0.5669, 0.6394], ["Mn", "1a", 0.7309, 0.5382, 0.1887], ["Sn", "1a", 0.5181, 0.9628, 0.5539], ["O", "1a", 0.1356, 0.4289, 0.3923], ["O", "1a", 0.3303, 0.7243, 0.8408], ["O", "1a", 0.4187, 0.7498, 0.3776], ["O", "1a", 0.589, 0.0541, 0.8575], ["O", "1a", 0.7998, 0.0696, 0.3515], ["O", "1a", 0.9294, 0.4956, 0.8383]], "relaxed_in": "r²SCAN+U (U = 1.7 eV on Mn)", "starting_structure": "a calculated one from the Alexandria database"}, "values": {"sites": {"Tl": {"Vzz_1e21_V_per_m2": 18.1, "asymmetry": 0.07}, "Mn1": {"Vzz_1e21_V_per_m2": -3.91, "asymmetry": 0.38, "Vzz_axis": "towards a neighbouring O", "isotope": "55Mn", "quadrupole_coupling_size_MHz": 31.2, "highest_NQR_line_MHz": 9.11}, "Mn2": {"Vzz_1e21_V_per_m2": -2.88, "asymmetry": 0.58, "Vzz_axis": "towards a neighbouring O", "isotope": "55Mn", "quadrupole_coupling_size_MHz": 23.0, "highest_NQR_line_MHz": 6.53}, "Sn": {"Vzz_1e21_V_per_m2": 6.33, "asymmetry": 0.31}, "O1": {"Vzz_1e21_V_per_m2": -5.91, "asymmetry": 0.56, "isotope": "17O", "quadrupole_coupling_size_MHz": 3.66, "highest_NQR_line_MHz": 1.04}, "O2": {"Vzz_1e21_V_per_m2": -6.01, "asymmetry": 0.79, "isotope": "17O", "quadrupole_coupling_size_MHz": 3.72, "highest_NQR_line_MHz": 1.02}, "O3": {"Vzz_1e21_V_per_m2": -4.36, "asymmetry": 0.89, "isotope": "17O", "quadrupole_coupling_size_MHz": 2.7, "highest_NQR_line_MHz": 0.726}, "O4": {"Vzz_1e21_V_per_m2": 6.45, "asymmetry": 0.19, "isotope": "17O", "quadrupole_coupling_size_MHz": 3.99, "highest_NQR_line_MHz": 1.19}, "O5": {"Vzz_1e21_V_per_m2": 7.15, "asymmetry": 0.43, "isotope": "17O", "quadrupole_coupling_size_MHz": 4.43, "highest_NQR_line_MHz": 1.28}, "O6": {"Vzz_1e21_V_per_m2": -5.9, "asymmetry": 0.76, "isotope": "17O", "quadrupole_coupling_size_MHz": 3.65, "highest_NQR_line_MHz": 1.0}}}, "ground_state": {"method": "r²SCAN+U", "program": "dft", "energy_above_hull_meV_per_atom": 95, "magnetic_order": "antiferromagnetic"}, "notes_on_the_results": {"notes": ["By Löwdin's projections, Mn1's d orbitals hold 5.02 electrons, and dxy + dx²−y² − (dxz + dyz)/2 − dz² is −0.39, with z along the axis of Vzz; Mn2's d orbitals hold 5.20 electrons, and dxy + dx²−y² − (dxz + dyz)/2 − dz² is −0.02, with z along the axis of Vzz. These counts move charge from anions to cations, so they compare only between sites with like neighbours, and to about 0.03 electron. A positive imbalance makes Vzz more positive, but uneven p orbitals, which aren't counted, often outweigh it.", "Where the asymmetry is near 1, Vzz's sign and axis say little.", "The remaining notes are on the crystal's structure and ground state.", "The electrons with a U may settle in several states, and this is the lowest that a search found in this cell."]}, "run_times": {"this_property": ["r²SCAN+U single point with electric field gradients (20 atoms, 450 k-points, spin-polarised): 6.4 min on 16 vCPUs (Intel Xeon).", "r²SCAN+U single point (20 atoms, 450 k-points, spin-polarised): 8.6 min on 16 vCPUs (Intel Xeon).", "Together these used 4.0 vCPU-hours."]}}